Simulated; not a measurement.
{"formula": "SrMnIrP2", "space_group": "I-4m2", "property": "Mössbauer parameters", "of": {"nucleus": "193Ir"}, "method": {"name": "r²SCAN", "program": "dft", "known_error": "These runs use the DFT code's usual PAW data, as the ground state did."}, "notes": ["The hyperfine field rests on the calculated magnetic order, leaves out its orbital and dipolar parts, which can be as large, and isn't given as a value. It has hardly been tested at this nucleus, and may be several times off.", "Spin–orbit coupling is left out, which can move the gradients at and beside Ir. In our tests it moved some heavy elements' by next to nothing, and Bi's in Bi₂Se₃ by over half.", "The gradients are those of the magnetic state, whose order, uneven filling of the orbitals or slight distortion can give a site a gradient or an asymmetry that the structure's symmetry forbids.", "The remaining notes are on the crystal's structure and ground state.", "r²SCAN can give a metal moments that are too large, or that the real one lacks, and can choose the wrong order."], "values": {"sites": {"Ir": {"isomer_shift_mm_per_s": -0.15, "quadrupole_splitting_mm_per_s": 2.53, "Vzz_1e21_V_per_m2": 16.4, "asymmetry": 0, "Vzz_axis": "along c", "contact_hyperfine_field_T": null}}}, "structure": {"cell": {"a": 3.953, "c": 11.882}, "sites": [["Sr", "2a", 0, 0, 0], ["Mn", "2c", 0, 0.5, 0.25], ["Ir", "2d", 0, 0.5, 0.75], ["P", "4e", 0, 0, 0.3571]], "relaxed_in": "r²SCAN", "starting_structure": "a calculated one from the Alexandria database"}, "ground_state": {"method": "r²SCAN", "program": "dft", "energy_above_hull_meV_per_atom": 98, "magnetic_order": "antiferromagnetic"}, "notes_on_the_results": {"notes": ["The parameters are for atoms at rest. Velocities are for the γ ray of 73 keV. The splitting has the sign of eQVzz, for the ground level's tabulated quadrupole moment Q of +751 mb (Stone, IAEA, INDC(NDS)-0833, 2021).", "At Ir the calculation gives a contact hyperfine field of size 3.6 T.", "By Löwdin's projections in the DFT code, Ir's d orbitals hold 8.09 electrons, and dxy + dx²−y² − (dxz + dyz)/2 − dz² is −0.06, with z along the axis of Vzz. These counts move charge from anions to cations, so they compare only between sites with like neighbours, and to about 0.03 electron. A positive imbalance makes Vzz more positive, but uneven p orbitals, which aren't counted, often outweigh it.", "The isomer shift is against Ir metal, from the density at the nucleus by a straight line that is fitted to the measured shifts of 7 sites. So few sites make the known error itself unsure, and five of them are complex ions, which we calculated in salts of our own choice."]}, "run_times": {"this_property": ["r²SCAN single point with electric field gradients (10 atoms, 2,200 k-points, spin-polarised): 2.0 min on 16 vCPUs (Intel Xeon).", "r²SCAN single point with electric field gradients on a coarser k-mesh as a check (10 atoms, 1,024 k-points, spin-polarised): 75 s on 16 vCPUs (Intel Xeon).", "r²SCAN single point (10 atoms, 504 k-points, spin-polarised): 52 s on 16 vCPUs (AMD EPYC).", "Together these used 67 vCPU-minutes."]}}